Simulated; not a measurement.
{"formula": "GaV2Cl6", "space_group": "C2/m", "property": "band gap", "method": {"name": "HSE06, without phonons or spin–orbit coupling", "program": "dft", "known_error": "In our tests on 44 magnetic insulators of 3d metals, HSE06 missed the measured gap, mostly an edge of absorption, by 0.7 eV on average, and was usually too wide."}, "notes": ["Whether the gap is direct is judged in the zone of the magnetic cell, which is twice as large as the crystal's primitive cell and folds its bands.", "HSE06 can hold up moments and open a false gap in a compound that is really a metal, as many with one d electron or a mixed valence are.", "The remaining notes are on the crystal's structure and ground state.", "r²SCAN+U+rVV10 can choose the wrong magnetic order, or give one to a crystal that really has none."], "values": {"band_gap_eV": 1.26, "gap_type": "indirect", "least_direct_gap_eV": 1.44, "sizes_of_the_largest_moments_within_atomic_spheres_μB": {"V": 2.42, "Ga": 0.31, "Cl": 0.12}}, "structure": {"cell": {"a": 11.658, "b": 3.655, "c": 10.279, "beta": 112.73}, "sites": [["Ga", "2a", 0, 0, 0], ["V", "4i", 0.3291, 0, 0.6622], ["Cl", "4i", 0.0155, 0, 0.2618], ["Cl", "4i", 0.3295, 0, 0.4195], ["Cl", "4i", 0.3266, 0, 0.8979]], "relaxed_in": "r²SCAN+U+rVV10 (U = 1 eV on V)", "starting_structure": "a calculated one from the Alexandria database"}, "ground_state": {"method": "r²SCAN+U+rVV10", "program": "dft", "energy_above_hull_meV_per_atom": 99, "band_gap_eV": 0.72, "magnetic_order": "antiferromagnetic"}, "run_times": {"this_property": ["HSE06 single point with band energies (18 atoms, 20 k-points, bands at 4 k-points, spin-polarised): 67 s on 16 vCPUs (Intel Xeon)."]}}